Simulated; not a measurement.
{"material": "amorphous SiO₂/largely crystalline HfO₂ with an oxide layer of 50% B and 50% Dy", "family": "dipole layers between amorphous silica and largely crystalline hafnia", "design": {"dopant": "B", "codopant": "Dy", "share": 50}, "added_cations_1e14_per_cm2": {"B": 3.63, "Dy": 3.63}, "method": "Learned potentials made this structure. NEP89 quenched the two films, and PET-MAD relaxed them, and then, with every mass set to 25 u, melted the middle of the stack at 5000 K, held it at 3200 K for 4.5 ps, cooled it to 1400 K in 9 ps and then to 100 K, and relaxed it. r²SCAN in our DFT code at 500 eV (PAW, Γ point, dipole correction) then relaxed it for up to 12 steps, towards 0.12 eV/Å. Atoms tagged 0 stayed where the potentials put them, and those tagged 2 moved as one body. The undoped stacks' and crystalline oxides' values were calculated beforehand in our DFT code, with the same PAW files. A threshold shift is the vacuum step of a blank, which is the same stack with a layer of HfO₂, less this stack's. The learned potential is poor for open 4f shells, so it melted Y in place of Dy, and only the DFT relaxation tells the two apart. There Dy is trivalent, with its 4f electrons held in the core, so their levels are left out of the gap.", "check_against_measurements": "This method missed its check: for six elements, differences between mean shifts were 0.32 V off, where 0.25 was allowed and predicting no change gives 0.44. That supports a large change's direction, and not its size. The other quantities are unchecked. No measured shift was compared for B. Measured with Dy alone, in other stacks: about −0.25 V from a 1 nm cap, of which an unknown share reached the interface (Van Elshocht et al., Journal of Vacuum Science and Technology B 27, 209, 2009).", "limits": "There is no silicon channel, gate metal or fixed charge, and the layer was put at the interface by hand. The potentials have no explicit long-range electrostatics. PET-MAD's energies favour large dipoles more than r²SCAN's do, so it probably exaggerates differences between layers. The slab's free faces can set its gap. The melt's height is fixed by an assumed volume for each oxide, which the added thickness mostly repeats.", "note": "This is one small glass. Its step scatters from glass to glass by 0.6 to 1.2 V, depending on the layer, so only the mean of many is a prediction. A state's shares are as our DFT code divides it among the atoms, and another division would give other shares.", "caution": "Some of these results are doubtful; see the notes after them.", "zero_of_the_shifts": "The blank only adds HfO₂ to HfO₂, which should shift nothing, yet its vacuum step lies 0.26 ± 0.05 V from that of the stack with no layer, for an unknown cause. So the zero of these shifts is unsure by about that much, and those from the blank were mostly more negative than the measured ones.", "threshold_shift_of_all_cells_V": {"mean": -0.361, "standard_error": 0.077, "cells": 128, "mean_from_the_stack_with_no_layer": -0.097}, "r2SCAN": {"vacuum_step_hafnia_less_silica_eV": -1.995, "slab_gap_eV": 3.71, "highest_filled_state_shares": {"Si": 0.04, "O": 0.95, "Hf": 0.0, "B": 0.0, "Dy": 0.01}, "lowest_empty_state_shares": {"Si": 0.0, "O": 0.4, "Hf": 0.6, "B": 0.0, "Dy": 0.0}, "threshold_shift_V": 0.599, "largest_force_left_eV_per_angstrom": 0.255, "dopants": {"B": {"effective_coordination_number": 3.21, "oxygen_bond_angstrom": 1.388, "share_of_its_oxygens_on_Si": 0.25, "share_of_its_oxygens_on_Hf": 0.58}, "Dy": {"effective_coordination_number": 4.95, "oxygen_bond_angstrom": 2.231, "share_of_its_oxygens_on_Si": 0.35, "share_of_its_oxygens_on_Hf": 0.65}}, "Si_O_Si_bridges": 43, "oxygens_on_one_Si": 10, "O_O_bonds": 0}, "structure_from_the_learned_potentials": {"cell_angstrom": [10.5, 10.5, 29.0], "elements": "Si O O Si O O O O O O O O O O Si O O O O Si O Si O Si O O O Si O O Si O Si Si O O O O O Si O O Si Si Si Si Si O O O O O O Si Si O O O Si Si Si Si O O O O O O Si Si O O O O Hf O O Hf Hf O O Hf O O O O O Hf Hf O O Hf Hf O O Hf O O O O O Hf O O O Hf Hf Hf O O Hf O O O Hf O O O O O O O O Hf O Hf Hf Hf Hf O O O O O O O O Hf Hf Hf Hf O O O O B O O Dy Dy Dy O O Dy B O O B O O O O O B", "tags": "10011111001101001000000010101101100110010001010000011001001111001111100122122122222111111222112121112121222112121222112211221121211122121222111111111111111111111111", "positions_angstrom": [[5.985, 5.83, 9.808], [6.033, 1.217, 6.375], [3.886, 8.082, 8.691], [3.503, 5.245, 11.688], [1.009, 1.941, 11.773], [0.465, 4.783, 12.322], [9.956, 0.679, 9.925], [7.175, 4.846, 10.177], [4.447, 2.524, 8.102], [1.002, 2.716, 5.338], [3.192, 3.688, 12.041], [7.216, 2.403, 11.31], [8.086, 0.843, 8.061], [1.482, 8.199, 9.793], [3.244, 1.565, 8.631], [6.092, 9.52, 7.907], [0.522, 7.24, 11.828], [9.304, 9.105, 8.11], [6.905, 5.936, 6.104], [1.547, 9.244, 5.942], [5.449, 5.414, 8.354], [9.769, 4.477, 8.571], [0.288, 3.91, 7.47], [2.596, 6.413, 6.065], [6.518, 0.593, 13.096], [10.462, 9.365, 5.663], [7.971, 9.58, 10.261], [6.982, 0.121, 7.077], [3.537, 6.112, 13.036], [4.867, 5.522, 10.913], [2.14, 1.703, 5.953], [8.719, 4.181, 12.098], [6.743, 8.65, 10.761], [4.805, 9.402, 8.878], [7.857, 9.764, 6.009], [9.046, 3.318, 9.468], [2.888, 8.785, 11.986], [8.753, 5.523, 7.88], [1.642, 5.239, 5.467], [2.612, 2.214, 11.72], [5.622, 3.816, 6.202], [9.032, 7.354, 6.046], [8.516, 5.862, 6.316], [7.636, 1.69, 12.73], [4.952, 2.414, 6.551], [10.398, 0.762, 11.506], [9.152, 8.893, 6.474], [4.192, 6.049, 6.045], [2.104, 0.169, 5.401], [2.278, 7.878, 5.36], [9.487, 4.816, 5.456], [3.006, 1.835, 10.195], [0.505, 9.816, 11.821], [5.515, 5.344, 6.718], [2.284, 7.912, 8.442], [5.359, 9.567, 10.394], [2.138, 6.531, 7.62], [2.01, 1.713, 7.589], [8.855, 10.315, 9.113], [1.435, 8.547, 11.399], [0.755, 5.812, 11.085], [8.054, 3.659, 10.717], [3.814, 0.082, 8.469], [1.738, 9.137, 7.545], [10.465, 5.416, 9.736], [9.153, 1.143, 12.484], [6.573, 7.335, 9.804], [3.347, 1.3, 12.882], [3.274, 1.329, 14.576], [0.465, 4.179, 5.88], [3.65, 2.209, 5.603], [4.573, 5.065, 17.25], [7.33, 9.976, 23.596], [2.082, 2.965, 23.613], [7.208, 8.167, 19.458], [2.082, 9.969, 23.601], [4.526, 6.462, 23.662], [2.78, 7.935, 19.628], [5.955, 2.965, 22.121], [9.77, 2.969, 23.659], [7.33, 2.972, 23.589], [0.71, 9.97, 22.129], [9.771, 6.472, 23.653], [3.466, 3.394, 19.351], [1.724, 8.038, 17.969], [6.794, 1.804, 17.085], [1.724, 5.144, 17.629], [2.887, 4.559, 16.079], [8.253, 4.295, 19.636], [2.082, 6.472, 23.611], [4.526, 2.96, 23.657], [0.712, 2.971, 22.138], [1.748, 4.654, 19.539], [9.029, 7.672, 18.804], [10.095, 4.72, 21.844], [6.54, 0.988, 15.23], [2.118, 8.217, 21.649], [3.445, 9.931, 20.108], [5.96, 9.853, 19.956], [8.625, 2.382, 19.319], [7.366, 8.219, 21.644], [0.073, 6.717, 17.908], [10.093, 8.221, 21.838], [7.653, 9.964, 15.49], [2.121, 4.722, 21.656], [8.624, 8.22, 23.226], [3.374, 1.212, 23.234], [6.765, 1.284, 19.011], [1.058, 6.578, 19.987], [7.368, 4.727, 21.64], [2.885, 1.418, 19.643], [4.525, 9.962, 23.66], [6.864, 8.304, 17.516], [9.771, 9.97, 23.652], [8.621, 1.22, 23.223], [7.365, 1.22, 21.638], [0.578, 10.098, 20.073], [6.254, 6.428, 19.96], [10.094, 1.223, 21.839], [4.838, 1.213, 21.838], [4.624, 0.446, 14.934], [1.716, 1.034, 18.158], [4.844, 4.716, 21.846], [3.374, 8.212, 23.235], [6.13, 3.085, 19.964], [5.077, 4.782, 19.106], [8.622, 4.72, 23.226], [8.644, 9.288, 17.036], [5.956, 9.966, 22.127], [0.932, 2.763, 19.988], [7.136, 4.698, 18.114], [4.676, 0.768, 18.657], [2.118, 1.224, 21.65], [4.842, 8.214, 21.844], [8.24, 10.29, 18.932], [7.332, 6.471, 23.605], [9.971, 4.956, 19.022], [0.712, 6.47, 22.134], [5.961, 6.466, 22.132], [3.377, 4.713, 23.24], [10.224, 1.015, 19.078], [3.424, 2.814, 15.225], [3.36, 6.343, 15.359], [3.555, 6.057, 19.65], [7.534, 2.517, 14.214], [3.778, 6.854, 14.143], [2.32, 5.692, 10.698], [6.531, 8.383, 12.288], [5.28, 7.229, 16.369], [1.354, 9.858, 16.672], [7.7, 4.428, 15.877], [10.201, 8.228, 16.445], [9.479, 4.681, 14.216], [4.759, 9.566, 12.772], [4.599, 9.878, 19.213], [2.013, 0.48, 15.034], [1.177, 4.702, 15.075], [9.759, 4.536, 12.869], [4.41, 8.659, 18.456], [9.981, 0.343, 17.19], [4.49, 7.995, 14.314], [9.753, 5.474, 16.351], [6.59, 5.985, 15.402], [10.404, 5.009, 15.232]]}, "structure_after_r2SCAN": {"cell_angstrom": [10.5, 10.5, 29.0], "elements": "Si O O Si O O O O O O O O O O Si O O O O Si O Si O Si O O O Si O O Si O Si Si O O O O O Si O O Si Si Si Si Si O O O O O O Si Si O O O Si Si Si Si O O O O O O Si Si O O O O Hf O O Hf Hf O O Hf O O O O O Hf Hf O O Hf Hf O O Hf O O O O O Hf O O O Hf Hf Hf O O Hf O O O Hf O O O O O O O O Hf O Hf Hf Hf Hf O O O O O O O O Hf Hf Hf Hf O O O O B O O Dy Dy Dy O O Dy B O O B O O O O O B", "tags": "10011111001101001000000010101101100110010001010000011001001111001111100122122122222111111222112121112121222112121222112211221121211122121222111111111111111111111111", "positions_angstrom": [[6.009, 5.724, 9.81], [6.033, 1.217, 6.375], [3.886, 8.082, 8.691], [3.53, 5.053, 11.649], [1.081, 1.752, 11.833], [0.488, 4.51, 12.176], [9.998, 0.603, 9.94], [7.043, 4.566, 10.125], [4.447, 2.524, 8.102], [1.002, 2.716, 5.338], [3.331, 3.488, 12.096], [7.322, 2.188, 11.269], [8.086, 0.843, 8.061], [1.459, 8.092, 9.788], [3.244, 1.565, 8.631], [6.092, 9.52, 7.907], [0.653, 7.025, 11.867], [9.304, 9.105, 8.11], [6.905, 5.936, 6.104], [1.547, 9.244, 5.942], [5.449, 5.414, 8.354], [9.769, 4.477, 8.571], [0.288, 3.91, 7.47], [2.596, 6.413, 6.065], [6.584, 0.249, 12.919], [10.462, 9.365, 5.663], [7.982, 9.537, 10.249], [6.982, 0.121, 7.077], [3.405, 5.954, 12.967], [4.889, 5.497, 10.94], [2.14, 1.703, 5.953], [8.673, 4.135, 12.032], [6.817, 8.502, 10.695], [4.805, 9.402, 8.878], [7.857, 9.764, 6.009], [9.098, 3.276, 9.453], [2.936, 8.574, 11.941], [8.753, 5.523, 7.88], [1.642, 5.239, 5.467], [2.684, 2.031, 11.757], [5.622, 3.816, 6.202], [9.032, 7.354, 6.046], [8.516, 5.862, 6.316], [7.678, 1.388, 12.648], [4.952, 2.414, 6.551], [10.47, 0.593, 11.509], [9.152, 8.893, 6.474], [4.192, 6.049, 6.045], [2.104, 0.169, 5.401], [2.278, 7.878, 5.36], [9.487, 4.816, 5.456], [2.999, 1.781, 10.194], [0.534, 9.629, 11.814], [5.515, 5.344, 6.718], [2.284, 7.912, 8.442], [5.403, 9.407, 10.388], [2.138, 6.531, 7.62], [2.01, 1.713, 7.589], [8.858, 10.301, 9.11], [1.47, 8.37, 11.397], [0.811, 5.635, 11.044], [8.054, 3.512, 10.678], [3.814, 0.082, 8.469], [1.738, 9.137, 7.545], [10.453, 5.431, 9.707], [9.229, 0.933, 12.497], [6.719, 7.177, 9.756], [3.39, 1.002, 12.837], [3.32, 0.753, 14.499], [0.465, 4.179, 5.88], [3.65, 2.209, 5.603], [4.84, 4.342, 17.039], [7.556, 9.016, 23.402], [2.308, 2.005, 23.419], [7.483, 7.161, 19.298], [2.308, 9.009, 23.407], [4.751, 5.502, 23.468], [3.004, 7.014, 19.421], [6.18, 2.005, 21.928], [9.995, 2.009, 23.465], [7.555, 2.012, 23.396], [0.935, 9.01, 21.936], [9.997, 5.512, 23.459], [3.678, 2.472, 19.081], [1.903, 7.186, 17.796], [7.124, 0.67, 17.035], [1.943, 4.375, 17.464], [3.084, 4.004, 15.922], [8.543, 3.452, 19.427], [2.308, 5.512, 23.418], [4.751, 2.0, 23.463], [0.937, 2.011, 21.944], [1.957, 3.703, 19.329], [9.147, 6.196, 19.046], [10.32, 3.759, 21.65], [6.661, 0.382, 15.073], [2.344, 7.257, 21.456], [3.695, 8.977, 19.93], [6.209, 8.912, 19.793], [8.854, 1.495, 19.262], [7.592, 7.259, 21.451], [0.238, 5.871, 17.852], [10.318, 7.261, 21.644], [7.698, 9.275, 15.094], [2.347, 3.762, 21.463], [8.85, 7.26, 23.033], [3.6, 0.252, 23.041], [7.023, 0.336, 18.999], [1.28, 5.644, 19.806], [7.594, 3.767, 21.447], [3.142, 0.478, 19.455], [4.751, 9.002, 23.466], [7.26, 7.487, 17.352], [9.997, 9.01, 23.459], [8.847, 0.26, 23.03], [7.591, 0.26, 21.444], [0.796, 9.139, 19.878], [6.415, 5.48, 19.775], [10.319, 0.263, 21.646], [5.064, 0.253, 21.644], [4.738, -0.056, 14.786], [1.966, 0.05, 18.004], [5.069, 3.756, 21.653], [3.6, 7.252, 23.041], [6.325, 2.162, 19.782], [5.288, 3.878, 18.883], [8.847, 3.759, 23.033], [8.685, 8.818, 16.743], [6.181, 9.006, 21.933], [1.199, 1.778, 19.817], [7.386, 3.764, 17.909], [4.933, -0.165, 18.508], [2.344, 0.264, 21.456], [5.067, 7.253, 21.65], [8.558, 9.348, 18.831], [7.557, 5.511, 23.412], [10.34, 3.85, 18.788], [0.938, 5.51, 21.941], [6.186, 5.506, 21.938], [3.603, 3.753, 23.046], [10.453, 0.13, 18.958], [3.426, 2.162, 15.27], [3.565, 5.831, 15.292], [3.76, 5.123, 19.464], [7.553, 2.081, 14.2], [3.844, 6.493, 14.117], [2.349, 5.397, 10.612], [6.622, 8.105, 12.199], [5.511, 6.622, 16.227], [1.465, 9.037, 16.507], [7.917, 3.86, 15.684], [10.161, 7.536, 16.58], [9.661, 4.069, 14.1], [4.834, 9.168, 12.733], [4.86, 8.945, 19.044], [2.16, -0.254, 14.896], [1.411, 4.245, 14.847], [9.809, 4.221, 12.742], [4.69, 7.731, 18.261], [10.164, -0.286, 16.995], [4.604, 7.597, 14.317], [9.983, 4.768, 16.236], [6.778, 5.393, 15.182], [10.625, 4.396, 15.076]]}, "notes_on_the_results": {"known_limit": "Where our DFT code holds a lanthanide's 4f shell in the core, it uses pslibrary's PAW files with an added f projector. That projector was set by agreement with VASP, so a repeat in VASP isn't wholly independent. "}, "run_times": ["melt and quench of 2 cells with the learned potential PET-MAD, 64 runs (164 atoms): 2,063 to 5,415 s each on 4 vCPUs (AMD EPYC, Intel Xeon).", "r²SCAN relaxation in our DFT code, 128 runs (164 atoms): 121 to 945 s each on 16 vCPUs (AMD EPYC, Intel Xeon).", "HSE06 single point in our DFT code, 4 runs (164 atoms): 488 to 1,310 s each on 16 vCPUs (AMD EPYC, Intel Xeon)."]}